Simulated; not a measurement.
{"formula": "HfTi2Ga", "space_group": "P4/mmm", "property": "electric field gradients and quadrupole couplings", "method": {"name": "r²SCAN", "program": "dft", "known_error": "In our tests on 74 crystals, none a known magnet or with a U, 83 quadrupole couplings lay typically 10% from the measured ones, but small ones can be far off, and in four salts with nearly degenerate d orbitals Fe's Mössbauer splittings were mostly 1.6 to 3 times too large."}, "notes": ["The gradients are for atoms at rest. Vzz is the tensor's principal value of largest size. A coupling is the size of eQVzz/h, for the isotope's tabulated quadrupole moment Q (Stone, IAEA, INDC(NDS)-0833, 2021).", "Spin–orbit coupling is left out, which can move the gradients at and beside Hf. In our tests it moved some heavy elements' by next to nothing, and Bi's in Bi₂Se₃ by over half.", "The gradients are those of the magnetic state, whose order, uneven filling of the orbitals or slight distortion can give a site a gradient or an asymmetry that the structure's symmetry forbids. Where it makes a site's atoms differ, the largest is given. An NQR line leaves out the hyperfine field of that order, which would split it.", "The remaining notes are on the crystal's structure and ground state.", "r²SCAN can give a metal moments that are too large, or that the real one lacks, and can choose the wrong order."], "caution": "Some of these results are doubtful; see the notes after them.", "structure": {"cell": {"a": 4.129, "c": 4.107}, "sites": [["Hf", "1a", 0, 0, 0], ["Ti", "2e", 0, 0.5, 0.5], ["Ga", "1c", 0.5, 0.5, 0]], "relaxed_in": "r²SCAN", "starting_structure": "a calculated one from the Alexandria database"}, "values": {"sites": {"Hf": {"Vzz_1e21_V_per_m2": -7.79, "asymmetry": 0.0, "isotope": "177Hf", "quadrupole_coupling_size_MHz": 635, "highest_NQR_line_MHz": 136}, "Ti": {"Vzz_1e21_V_per_m2": -3.81, "asymmetry": 0.27, "isotope": "49Ti", "quadrupole_coupling_size_MHz": 22.8, "highest_NQR_line_MHz": 4.84}, "Ga": {"Vzz_1e21_V_per_m2": 0.68, "asymmetry": 0.0, "Vzz_axis": "along c", "isotope": "69Ga", "quadrupole_coupling_size_MHz": 2.83, "highest_NQR_line_MHz": 1.42}}}, "ground_state": {"method": "r²SCAN", "program": "dft", "energy_above_hull_meV_per_atom": 74, "magnetic_order": "antiferromagnetic"}, "notes_on_the_results": {"notes": ["By Löwdin's projections, Ga's p orbital along the axis of Vzz holds 0.94 electrons, and the two across it 0.93 each on average. These counts move charge from anions to cations, so they compare only between sites with like neighbours, and to about 0.03 electron. In our tests an imbalance of under 0.2 electron followed the gradient poorly.", "At Hf and Ti, a coarser mesh of k-points may change the gradient by up to a quarter, or by 0.04 × 10²¹ V/m² where it is small."]}, "run_times": {"this_property": ["r²SCAN single point with electric field gradients, 2 runs (8 atoms, spin-polarised): 34 s (1,280 k-points) and 48 s (2,744 k-points) on 16 vCPUs (Intel Xeon).", "r²SCAN single point (8 atoms, 1,568 k-points, spin-polarised): 59 s on 16 vCPUs (Intel Xeon).", "Together these used 38 vCPU-minutes."]}}